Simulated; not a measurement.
{"formula": "TaVO5", "space_group": "P2_1/c", "property": "lattice thermal conductivity", "of": {"temperature_K": 300}, "method": {"name": "the phonons' Boltzmann equation with three-phonon, four-phonon and isotope scattering, and wave-like tunnelling between branches, on forces from r²SCAN", "program": "The DFT code, phono3py 4.13 and FourPhonon 1.3, with our own scripts for the force constants", "known_error": "In our tests near 300 K, some in PBEsol, crystals that were too anharmonic for this method or had imaginary modes came out at 0.3 to 4 times the measured value."}, "notes": ["The crystal is taken as perfectly ordered, and any mixing of its elements on one kind of site, as in a solid solution, would usually lower the conductivity, and greatly if their masses differ widely.", "An element's sites are numbered in the order in which the structure lists them.", "Wavevectors q are in the reciprocal axes of the conventional cell.", "The values leave out spin–orbit coupling.", "The remaining notes are on the crystal's structure and ground state.", "In our tests on thirteen oxides of pentavalent V, the gap in r²SCAN was from 13% narrower than the measured one to 30% wider, and more often wider."], "caution": "Some of these results are doubtful; see the notes after them.", "structure": {"cell": {"a": 13.778, "b": 5.53, "c": 13.901, "beta": 120.34}, "sites": [["Ta", "4e", 0.0587, 0.2472, 0.3578], ["Ta", "4e", 0.4413, 0.7486, 0.7991], ["V", "4e", 0.1544, 0.7406, 0.562], ["V", "4e", 0.3457, 0.2424, 0.9076], ["O", "4e", 0.0054, 0.5197, 0.2604], ["O", "4e", 0.0768, 0.7452, 0.1268], ["O", "4e", 0.1194, 0.5251, 0.9724], ["O", "4e", 0.128, 0.0237, 0.9925], ["O", "4e", 0.2045, 0.248, 0.3654], ["O", "4e", 0.2953, 0.7425, 0.1611], ["O", "4e", 0.3749, 0.522, 0.3669], ["O", "4e", 0.378, 0.0234, 0.3509], ["O", "4e", 0.423, 0.2371, 0.5499], ["O", "4e", 0.4971, 0.0192, 0.757]], "relaxed_in": "r²SCAN", "starting_structure": "a calculated one from the Materials Project"}, "values": {"conductivity_W_per_m_K": null}, "ground_state": {"method": "r²SCAN", "program": "dft", "energy_above_hull_meV_per_atom": 0, "magnetic_order": "none"}, "notes_on_the_results": {"notes": ["The conductivity isn't settled, since the calculation gives its phonons a mean width of 8.6% of their frequencies, which is too wide for the method, whose limit is 8%. That width may be the method's error, since the crystal has stiff bonds, with phonons up to 1064 cm⁻¹, and where such bonds swing, as in a molecular ion, this method can overstate four-phonon scattering. Without four-phonon scattering, whose calculated rates are unsure once they are so high, the mean width would be 5.7%. The fitted force constants give no imaginary phonon.", "The solution itself came to 1.29 W/(m K), as a mean over directions. That and the figures below may be far off, and count as no values. In our tests, crystals that were too anharmonic mostly came out at 0.4 to 0.9 times their measured conductivities, but CuI at 4 times. The force constants were fitted to the forces in 70 randomly displaced supercells, with Born charges found by perturbation theory with r²SCAN.", "By direction, the solution came to 1.15 W/(m K) along a, 1.66 along b and 1.07 along c.", "The heat capacity is 1.88 MJ/(m³ K). In displacements as large as classical thermal motion's, the cubic forces are 14% of the harmonic ones. The strongest bonds set that figure, which says little of a loosely held atom. Over all the modes, most of which carry little heat, the phonons' widths are on average 8.6% of their frequencies, and would be 5.7% without four-phonon scattering. Four-phonon collisions make 30% of the scattering of those that carry the heat.", "Half of the heat is carried by phonons below 88 cm⁻¹, and nine tenths below 341, in a spectrum that reaches 1064 and whose widest gap runs from 438 to 637. Half is carried by free paths of over 0.98 nm, in modes that hold 6.4% of the heat capacity. Half is carried by phonons that are faster than 1.9 km/s, and half by those that live longer than 0.47 ps. These medians follow whichever modes still carry the heat, so more scattering can raise them.", "By frequency, in steps of 50 cm⁻¹ from zero, the shares of the heat are 30, 23, 14, 8, 6, 5, 4, 3 and 1%, with 5% above 450. By branch, counted from the lowest at each wavevector, the first 6 carry 11, 13, 4, 2, 2 and 2%, and the other 162 together 68%.", "These are the 8 modes with the largest shares of the heat on this mesh of 81 wavevectors, each with its number of equivalent wavevectors, its frequency, speed and lifetime, and their joint share: branch 2 at q = (0, 1/9, 0), ×2, 25 cm⁻¹, 3.8 km/s, 13 ps, 7.1%; branch 1 at q = (0, 1/9, 0), ×2, 19 cm⁻¹, 2.8 km/s, 16 ps, 4.9%; branch 1 at q = (0, 1/9, 1/3), ×4, 29 cm⁻¹, 2.0 km/s, 5.2 ps, 1.9%; branch 2 at q = (1/3, 1/9, 0), ×4, 34 cm⁻¹, 2.9 km/s, 2.2 ps, 1.8%; branch 2 at q = (1/3, 1/9, −1/3), ×4, 34 cm⁻¹, 3.1 km/s, 1.6 ps, 1.4%; branch 1 at q = (1/3, 1/9, −1/3), ×4, 29 cm⁻¹, 2.2 km/s, 2.8 ps, 1.2%; branch 1 at q = (1/3, 1/9, 0), ×4, 31 cm⁻¹, 2.8 km/s, 1.3 ps, 1.0%; branch 7 at q = (1/3, 1/9, −1/3), ×4, 48 cm⁻¹, 3.1 km/s, 0.79 ps, 0.7%. The modes nearest Γ also stand for the longer waves that the mesh misses, so their shares, and those of the lowest frequencies, depend on the mesh. The four-phonon rates are sampled at random, so the lifetime and share of a mode that is scattered mostly that way can be far off.", "It would be 22% higher without four-phonon scattering, the same with one isotope of each element, and 2% lower by relaxation times, which treat every collision as resisting the flow. Tunnelling between modes gives 67% of it, or 0.86 W/(m K), which is left out of the shares of the heat above. Our own correction for the longest sound waves, which phono3py's mesh samples poorly, gives 2% of the conductivity. In grains of 100 nm, whose walls scatter every phonon, it is 1.27 W/(m K), or 98% as much. That includes 0.86 W/(m K) of tunnelling, which was calculated again with the walls' scattering added to the modes' widths. Of the heat in those grains, tunnelling aside, half is carried below 99 cm⁻¹ and nine tenths below 346, and the lowest three branches carry 23%. With tunnelling, the conductivity within such a grain is 1.15 W/(m K) along a, 1.59 along b and 1.06 along c. Tunnelling isn't calculated again for the mean values without four-phonon scattering and with one isotope of each element, but is held at 0.86 W/(m K).", "By the fitted force constants, the lowest optical mode at Γ is 36 cm⁻¹, with 45% of its kinetic energy on O (11% on O3 and 11% on O8), 38% on Ta (20% on Ta1 and 17% on Ta2) and 17% on V; and the lowest mode of the waves that double the cell, at q = (0, 0, 1/2), is 27 cm⁻¹, with 47% of its kinetic energy on Ta (36% on Ta2 and 11% on Ta1), 41% on O and 12% on V. Under 40 cm⁻¹ the fit can be off by tens of cm⁻¹, and can hide a weak instability. A mode can be low because its atoms are heavy, so these shares needn't show which atom is held most loosely.", "At 300 K its phonons are strongly damped. Heat then also shifts their frequencies, which is left out, and can change the value by a third or more. The widths and the four-phonon share may be too high, and the conductivity too low, since the crystal has stiff bonds, with phonons up to 1064 cm⁻¹, and where such bonds swing, as in a molecular ion, this method can overstate four-phonon scattering.", "A separate calculation of its harmonic spectrum, by frozen waves, found no imaginary mode at its own wavevectors."]}, "run_times": {"this_property": ["Drawing of randomly displaced supercells: 10 s on 4 vCPUs (AMD EPYC).", "r²SCAN single point, 74 runs: from 13 s (168 atoms, 1 k-point) to 1.8 min (280 atoms, 3 k-points) on 16 vCPUs, summing to 48 min.", "r²SCAN DFPT permittivity and Born charges with their ground state (56 atoms, 16 k-points, further k-points of its own for the field's response): 1.9 min on 16 vCPUs (AMD EPYC).", "phono3py and FourPhonon, phonon Boltzmann transport with three-phonon scattering and randomly sampled four-phonon processes, after a fit of force constants to given forces (56 atoms, 81 three-phonon q-points): 24 min on 32 vCPUs (Intel Xeon).", "Together these used 26 vCPU-hours."]}}